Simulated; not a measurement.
{"formula": "BaSr", "space_group": "Cmmm", "property": "magnetic ground state among collinear orders", "method": {"name": "r²SCAN", "program": "dft", "known_error": "On metals with no moment on V to Ni or in an f shell in our tests, it told rightly whether a magnet has a net moment or is an antiferromagnet in 4 of 7, gave moments to 7 of 18 that have no magnetic order, and made weak magnets' moments several times too large. Its competing phases and elements may have used any of our builds. Put on one zero, their energies agreed within 0.13 meV per atom in nine of ten, but about one magnetic run in fifty ended in another state."}, "notes": ["The moments are spins alone, and a site's is that within a sphere whose radius is about 0.4 of its atom's shortest bond.", "The polarisation is averaged over about 0.1 eV."], "caution": "Some of these results are doubtful; see the notes after them.", "structure": {"cell": {"a": 5.071, "b": 6.866, "c": 7.091}, "sites": [["Ba", "2a", 0, 0, 0], ["Sr", "2c", 0.5, 0, 0.5]], "relaxed_in": "r²SCAN", "starting_structure": "a calculated one from the Materials Project"}, "values": {"magnetic_order": "ferromagnetic", "kind_of_order_is_decided_in_this_method": true, "net_moment_μB_per_formula_unit": 0.09, "magnetisation_T": 0.009, "site_moments_μB": {"Ba": 0.03}, "spin_polarisation_at_fermi_level_percent": 5, "list_of_orders": [{"order": "parallel spins", "energy_meV_per_magnetic_atom": -30}, {"order": "no moments", "energy_meV_per_magnetic_atom": 0}]}, "ground_state": {"method": "r²SCAN", "program": "dft", "energy_above_hull_meV_per_atom": 2}, "notes_on_the_results": {"notes": ["By their coarse meshes of k-points, the list's energies can be several meV off.", "DFT often gives a metal weak moments that the real one lacks, so this one's may not be real.", "This is the lowest state found from seven collinear starts. The list's distances and energies, per Ba, are from rougher runs with fewer k-points, on the structure relaxed from parallel spins. With the two compared states relaxed and with the full k-points, the best other state lies 40 meV per Ba higher."]}}